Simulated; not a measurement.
{"formula": "RbLiMoO4", "space_group": "Cc", "property": "electric field gradients and quadrupole couplings", "method": {"name": "r²SCAN", "program": "dft", "known_error": "In our tests on 74 crystals, 83 quadrupole couplings of various elements lay typically 10% from the measured ones, and within 25% four times in five, though small ones can be far off."}, "notes": ["The gradients are for atoms at rest. Vzz is the tensor's principal value of largest size. A coupling is the size of eQVzz/h, for the isotope's tabulated quadrupole moment Q (Stone, IAEA, INDC(NDS)-0833, 2021). A site's number counts its element's sites in the structure's order.", "The remaining notes are on the crystal's structure and ground state.", "In a wide-gap oxide of Ti, V, Nb, Ta, Mo or W, the gap in r²SCAN is typically 0 to 15% below the measured edge of absorption, by our tests."], "caution": "Some of these results are doubtful; see the notes after them.", "values": {"sites": {"Rb": {"Vzz_1e21_V_per_m2": 2.34, "asymmetry": 0.16, "isotope": "87Rb", "quadrupole_coupling_size_MHz": 7.55, "highest_NQR_line_MHz": 3.79}, "Li": {"Vzz_1e21_V_per_m2": -0.046, "asymmetry": 0.13, "Vzz_axis": "at 38° to its shortest bond (to O)", "isotope": "7Li", "quadrupole_coupling_size_MHz": 0.045, "highest_NQR_line_MHz": 0.022}, "Mo": {"Vzz_1e21_V_per_m2": -1.0, "asymmetry": 0.96, "isotope": "95Mo", "quadrupole_coupling_size_MHz": 0.534, "highest_NQR_line_MHz": 0.142}, "O1": {"Vzz_1e21_V_per_m2": 1.69, "asymmetry": 0.2, "isotope": "17O", "quadrupole_coupling_size_MHz": 1.05, "highest_NQR_line_MHz": 0.312}, "O2": {"Vzz_1e21_V_per_m2": 1.49, "asymmetry": 0.22, "isotope": "17O", "quadrupole_coupling_size_MHz": 0.921, "highest_NQR_line_MHz": 0.274}, "O3": {"Vzz_1e21_V_per_m2": 1.55, "asymmetry": 0.36, "isotope": "17O", "quadrupole_coupling_size_MHz": 0.962, "highest_NQR_line_MHz": 0.282}, "O4": {"Vzz_1e21_V_per_m2": 1.49, "asymmetry": 0.17, "isotope": "17O", "quadrupole_coupling_size_MHz": 0.92, "highest_NQR_line_MHz": 0.274}}}, "structure": {"cell": {"a": 9.717, "b": 5.668, "c": 10.034, "beta": 111.07}, "sites": [["Rb", "4a", 0, 0.2187, 0], ["Li", "4a", 0.1194, 0.2407, 0.3708], ["Mo", "4a", 0.2444, 0.2499, 0.7468], ["O", "4a", 0.1152, 0.0594, 0.7783], ["O", "4a", 0.2022, 0.4546, 0.2739], ["O", "4a", 0.236, 0.2118, 0.5693], ["O", "4a", 0.4243, 0.1851, 0.8661]], "relaxed_in": "r²SCAN", "starting_structure": "a calculated one from the Materials Project"}, "ground_state": {"method": "r²SCAN", "program": "dft", "energy_above_hull_meV_per_atom": 0, "magnetic_order": "none"}, "notes_on_the_results": {"notes": ["Among the atoms of Li, Vzz lies along 2 different directions.", "Where the asymmetry is near 1, Vzz's sign and axis say little."]}, "run_times": {"this_property": ["r²SCAN single point with electric field gradients (14 atoms, 160 k-points): 22 s on 4 vCPUs (AMD EPYC)."]}}